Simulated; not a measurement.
{"series": "Ions by the loss of F from AsF2X, in the gas", "what_changes": "the ligand X", "about": "These values are gathered from the members' own records, and the series may have further members that aren't given here. A pair of members is compared in the methods that have both. The methods disagree on it if two put it in opposite orders, each by more than any stated margin, and it's otherwise too close to tell if one is within that margin. Signs are counted likewise. A percentage is null where the mean size is within the margin. Agreement between methods doesn't show that they're right.", "quantities": [{"quantity": "the threshold at 0 K of dissociative attachment, with the electron on what is lost, in eV", "methods_and_checks": ["A threshold is the least energy that an electron has to bring for the parts at rest, with no barrier or resonance calculated, and a negative one means that the step gives out energy. Single points in PySCF, in a triple-zeta basis with diffuse functions (quadruple zeta for CCSD(T)), on ωB97X-D3(BJ) structures, with a shared spin–orbit shift and, unless the value is vertical, zero-point energy. A member may never have been made. Each ion has the lowest form that any start reached. Other isomers weren't searched for, and may lie lower. Thresholds of attachment aren't checked against measurements."], "members": [{"member": "e⁻ + AsHF2 → AsHF + F⁻ (X = H)", "ωB97M-V": 1.28, "PBE0-D3(BJ)": 1.27, "r²SCAN-D4": 1.3, "B2GP-PLYP-D3(BJ)": 1.23, "CCSD(T)": 1.32}, {"member": "e⁻ + AsF3 → AsF2 + F⁻ (X = F)", "ωB97M-V": 1.62, "PBE0-D3(BJ)": 1.61, "r²SCAN-D4": 1.67, "B2GP-PLYP-D3(BJ)": 1.57, "CCSD(T)": 1.69}, {"member": "e⁻ + AsF2Cl → AsFCl + F⁻ (X = Cl)", "ωB97M-V": 1.4, "PBE0-D3(BJ)": 1.38, "r²SCAN-D4": 1.44, "B2GP-PLYP-D3(BJ)": 1.34, "CCSD(T)": 1.45}, {"member": "e⁻ + AsF2Br → AsFBr + F⁻ (X = Br)", "ωB97M-V": 1.35, "PBE0-D3(BJ)": 1.33, "r²SCAN-D4": 1.39, "B2GP-PLYP-D3(BJ)": 1.29, "CCSD(T)": 1.39}], "agreement": {"margin": 0.05, "all methods": {"on_each_member's_sign": {"agree": 4, "disagree": 0}, "on_each_pair's_order": {"agree": 5, "disagree": 0, "too_close_to_tell": 1}}, "PBE0-D3(BJ) against ωB97M-V": {"on_each_member's_sign": {"agree": 4, "disagree": 0}, "on_each_pair's_order": {"agree": 5, "disagree": 0, "too_close_to_tell": 1}, "mean_difference": -0.015, "mean_absolute_difference_as_percent_of_the_mean_size": 1.1, "mean_absolute_difference_in_changes_between_members_as_percent_of_their_mean_size": 3.7}, "r²SCAN-D4 against ωB97M-V": {"on_each_member's_sign": {"agree": 4, "disagree": 0}, "on_each_pair's_order": {"agree": 5, "disagree": 0, "too_close_to_tell": 1}, "mean_difference": 0.0375, "mean_absolute_difference_as_percent_of_the_mean_size": 2.7, "mean_absolute_difference_in_changes_between_members_as_percent_of_their_mean_size": 8.4}, "B2GP-PLYP-D3(BJ) against ωB97M-V": {"on_each_member's_sign": {"agree": 4, "disagree": 0}, "on_each_pair's_order": {"agree": 5, "disagree": 0, "too_close_to_tell": 1}, "mean_difference": -0.055, "mean_absolute_difference_as_percent_of_the_mean_size": 3.9, "mean_absolute_difference_in_changes_between_members_as_percent_of_their_mean_size": 3.7}, "CCSD(T) against ωB97M-V": {"on_each_member's_sign": {"agree": 4, "disagree": 0}, "on_each_pair's_order": {"agree": 5, "disagree": 0, "too_close_to_tell": 1}, "mean_difference": 0.05, "mean_absolute_difference_as_percent_of_the_mean_size": 3.5, "mean_absolute_difference_in_changes_between_members_as_percent_of_their_mean_size": 9.3}}}, {"quantity": "the threshold at 0 K of dissociative ionisation, in eV", "methods_and_checks": ["A threshold is the least energy that an electron has to bring for the parts at rest, with no barrier or resonance calculated, and a negative one means that the step gives out energy. Single points in PySCF, in a triple-zeta basis with diffuse functions (quadruple zeta for CCSD(T)), on ωB97X-D3(BJ) structures, with a shared spin–orbit shift and, unless the value is vertical, zero-point energy. A member may never have been made. Each ion has the lowest form that any start reached. Other isomers weren't searched for, and may lie lower. The check that follows covers only the members that are marked as within it. On 16 measured thresholds of dissociative ionisation (of halomethanes, three hydrides and three carbonyls), ωB97M-V is off by a mean of 0.25 eV (2.1%), which passes the limit of 3% that was set beforehand, as do its trends."], "members": [{"member": "e⁻ + AsHF2 → AsHF⁺ + F + 2 e⁻ (X = H)", "ωB97M-V": 13.79, "PBE0-D3(BJ)": 13.82, "r²SCAN-D4": 14.0, "B2GP-PLYP-D3(BJ)": 13.8, "CCSD(T)": 13.86}, {"member": "e⁻ + AsF3 → AsF2⁺ + F + 2 e⁻ (X = F)", "ωB97M-V": 13.98, "PBE0-D3(BJ)": 13.98, "r²SCAN-D4": 14.11, "B2GP-PLYP-D3(BJ)": 13.98, "CCSD(T)": 14.06}, {"member": "e⁻ + AsF2Cl → AsFCl⁺ + F + 2 e⁻ (X = Cl)", "ωB97M-V": 13.51, "PBE0-D3(BJ)": 13.47, "r²SCAN-D4": 13.6, "B2GP-PLYP-D3(BJ)": 13.49, "CCSD(T)": 13.58}, {"member": "e⁻ + AsF2Br → AsFBr⁺ + F + 2 e⁻ (X = Br)", "ωB97M-V": 13.34, "PBE0-D3(BJ)": 13.27, "r²SCAN-D4": 13.39, "B2GP-PLYP-D3(BJ)": 13.28, "CCSD(T)": 13.37}], "agreement": {"margin": 0.05, "all methods": {"on_each_member's_sign": {"agree": 4, "disagree": 0}, "on_each_pair's_order": {"agree": 6, "disagree": 0}}, "PBE0-D3(BJ) against ωB97M-V": {"on_each_member's_sign": {"agree": 4, "disagree": 0}, "on_each_pair's_order": {"agree": 6, "disagree": 0}, "mean_difference": -0.02, "mean_absolute_difference_as_percent_of_the_mean_size": 0.3, "mean_absolute_difference_in_changes_between_members_as_percent_of_their_mean_size": 15.5}, "r²SCAN-D4 against ωB97M-V": {"on_each_member's_sign": {"agree": 4, "disagree": 0}, "on_each_pair's_order": {"agree": 6, "disagree": 0}, "mean_difference": 0.12, "mean_absolute_difference_as_percent_of_the_mean_size": 0.9, "mean_absolute_difference_in_changes_between_members_as_percent_of_their_mean_size": 23.6}, "B2GP-PLYP-D3(BJ) against ωB97M-V": {"on_each_member's_sign": {"agree": 4, "disagree": 0}, "on_each_pair's_order": {"agree": 6, "disagree": 0}, "mean_difference": -0.0175, "mean_absolute_difference_as_percent_of_the_mean_size": 0.2, "mean_absolute_difference_in_changes_between_members_as_percent_of_their_mean_size": 10.5}, "CCSD(T) against ωB97M-V": {"on_each_member's_sign": {"agree": 4, "disagree": 0}, "on_each_pair's_order": {"agree": 6, "disagree": 0}, "mean_difference": 0.0625, "mean_absolute_difference_as_percent_of_the_mean_size": 0.5, "mean_absolute_difference_in_changes_between_members_as_percent_of_their_mean_size": 6.8}}}, {"quantity": "the threshold at 0 K of dissociative attachment, with the electron on what remains, in eV", "methods_and_checks": ["A threshold is the least energy that an electron has to bring for the parts at rest, with no barrier or resonance calculated, and a negative one means that the step gives out energy. Single points in PySCF, in a triple-zeta basis with diffuse functions (quadruple zeta for CCSD(T)), on ωB97X-D3(BJ) structures, with a shared spin–orbit shift and, unless the value is vertical, zero-point energy. A member may never have been made. Each ion has the lowest form that any start reached. Other isomers weren't searched for, and may lie lower. Thresholds of attachment aren't checked against measurements."], "members": [{"member": "e⁻ + AsHF2 → AsHF⁻ + F (X = H)", "ωB97M-V": 3.4, "PBE0-D3(BJ)": 3.34, "r²SCAN-D4": 3.46, "B2GP-PLYP-D3(BJ)": 3.45, "CCSD(T)": 3.44}, {"member": "e⁻ + AsF3 → AsF2⁻ + F (X = F)", "ωB97M-V": 3.8, "PBE0-D3(BJ)": 3.76, "r²SCAN-D4": 3.94, "B2GP-PLYP-D3(BJ)": 3.85, "CCSD(T)": 3.89}, {"member": "e⁻ + AsF2Cl → AsFCl⁻ + F (X = Cl)", "ωB97M-V": 3.26, "PBE0-D3(BJ)": 3.22, "r²SCAN-D4": 3.4, "B2GP-PLYP-D3(BJ)": 3.29, "CCSD(T)": 3.31}, {"member": "e⁻ + AsF2Br → AsFBr⁻ + F (X = Br)", "note": "The methods disagree on the spin of AsFBr⁻: the triplet is lower in r²SCAN-D4, by up to 0.04 eV. The relaxed AsFBr⁻ is taken as the singlet in every method.", "ωB97M-V": 3.11, "PBE0-D3(BJ)": 3.09, "r²SCAN-D4": 3.27, "B2GP-PLYP-D3(BJ)": 3.15, "CCSD(T)": 3.14}], "agreement": {"margin": 0.05, "all methods": {"on_each_member's_sign": {"agree": 4, "disagree": 0}, "on_each_pair's_order": {"agree": 6, "disagree": 0}}, "PBE0-D3(BJ) against ωB97M-V": {"on_each_member's_sign": {"agree": 4, "disagree": 0}, "on_each_pair's_order": {"agree": 6, "disagree": 0}, "mean_difference": -0.04, "mean_absolute_difference_as_percent_of_the_mean_size": 1.2, "mean_absolute_difference_in_changes_between_members_as_percent_of_their_mean_size": 5.4}, "r²SCAN-D4 against ωB97M-V": {"on_each_member's_sign": {"agree": 4, "disagree": 0}, "on_each_pair's_order": {"agree": 6, "disagree": 0}, "mean_difference": 0.125, "mean_absolute_difference_as_percent_of_the_mean_size": 3.7, "mean_absolute_difference_in_changes_between_members_as_percent_of_their_mean_size": 13.6}, "B2GP-PLYP-D3(BJ) against ωB97M-V": {"on_each_member's_sign": {"agree": 4, "disagree": 0}, "on_each_pair's_order": {"agree": 6, "disagree": 0}, "mean_difference": 0.0425, "mean_absolute_difference_as_percent_of_the_mean_size": 1.3, "mean_absolute_difference_in_changes_between_members_as_percent_of_their_mean_size": 3.2}, "CCSD(T) against ωB97M-V": {"on_each_member's_sign": {"agree": 4, "disagree": 0}, "on_each_pair's_order": {"agree": 6, "disagree": 0}, "mean_difference": 0.0525, "mean_absolute_difference_as_percent_of_the_mean_size": 1.5, "mean_absolute_difference_in_changes_between_members_as_percent_of_their_mean_size": 8.6}}}]}